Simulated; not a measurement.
{"material": "amorphous SiO₂/largely crystalline HfO₂ with an oxide layer of 75% Ra and 25% Ta", "family": "dipole layers between amorphous silica and largely crystalline hafnia", "design": {"dopant": "Ra", "codopant": "Ta", "share": 25}, "added_cations_1e14_per_cm2": {"Ra": 5.44, "Ta": 1.81}, "method": "Learned potentials made this structure. NEP89 quenched the two films, and PET-MAD relaxed them, and then, with every mass set to 25 u, melted the middle of the stack at 5000 K, held it at 3200 K for 4.5 ps, cooled it to 1400 K in 9 ps and then to 100 K, and relaxed it. r²SCAN at 500 eV (PAW, Γ point, dipole correction) then relaxed it for up to 12 steps, towards 0.12 eV/Å. Atoms tagged 0 stayed where the potentials put them, and those tagged 2 moved as one body. The undoped stacks' and crystalline oxides' values were calculated beforehand in the DFT code, with the same PAW files. A threshold shift is the vacuum step of a blank, which is the same stack with a layer of HfO₂, less this stack's.", "check_against_measurements": "This method missed its check: for six elements, differences between mean shifts were 0.32 V off, where 0.25 was allowed and predicting no change gives 0.44. That supports a large change's direction, and not its size. The other quantities are unchecked. No measured shift was compared for Ra.", "limits": "There is no silicon channel, gate metal or fixed charge, and the layer was put at the interface by hand. The potentials have no explicit long-range electrostatics. PET-MAD's energies favour large dipoles more than r²SCAN's do, so it probably exaggerates differences between layers. The slab's free faces can set its gap. The melt's height is fixed by an assumed volume for each oxide, which the added thickness mostly repeats.", "note": "This is one small glass. Its step scatters from glass to glass by 0.6 to 1.2 V, depending on the layer, so only the mean of many is a prediction. A state's shares are as the DFT code divides it among the atoms, and another division would give other shares.", "zero_of_the_shifts": "The blank only adds HfO₂ to HfO₂, which should shift nothing, yet its vacuum step lies 0.26 ± 0.05 V from that of the stack with no layer, for an unknown cause. So the zero of these shifts is unsure by about that much, and those from the blank were mostly more negative than the measured ones.", "threshold_shift_of_all_cells_V": {"mean": -0.951, "standard_error": 0.089, "cells": 128, "mean_from_the_stack_with_no_layer": -0.686}, "r2SCAN": {"vacuum_step_hafnia_less_silica_eV": -0.552, "slab_gap_eV": 3.373, "highest_filled_state_shares": {"Si": 0.04, "O": 0.94, "Hf": 0.0, "Ra": 0.02, "Ta": 0.0}, "lowest_empty_state_shares": {"Si": 0.0, "O": 0.4, "Hf": 0.2, "Ra": 0.01, "Ta": 0.38}, "threshold_shift_V": 0.156, "largest_force_left_eV_per_angstrom": 0.076, "dopants": {"Ra": {"effective_coordination_number": 5.73, "oxygen_bond_angstrom": 2.799, "share_of_its_oxygens_on_Si": 0.48, "share_of_its_oxygens_on_Hf": 0.52}, "Ta": {"effective_coordination_number": 5.0, "oxygen_bond_angstrom": 1.938, "share_of_its_oxygens_on_Si": 0.1, "share_of_its_oxygens_on_Hf": 0.8}}, "Si_O_Si_bridges": 44, "oxygens_on_one_Si": 8, "O_O_bonds": 0}, "structure_from_the_learned_potentials": {"cell_angstrom": [10.5, 10.5, 31.0], "elements": "Si O O Si Si Si Si O O Si Si O Si O O O O O O Si O O Si O O O O Si O Si O Si O O O O O O Si O O O Si O Si O Si Si O Si O Si Si O O Si O O O O O O O Si O Si O O O O O O O O O O Hf O O O O O O Hf Hf O Hf Hf Hf Hf O Hf O O Hf Hf Hf O O O O O O Hf Hf O O O O O O O Hf O O Hf O O O O O Hf O Hf O O O O O O O Hf O Hf O Hf Hf O O O Hf O Hf Hf O O Ra O Ra Ra Ta Ra Ra O O O O O Ta O Ra O O", "tags": "1110011111001010100011011001101010001010101110000111001010011011011101011112112112111111121112112111212211211121221112212111221212211211211122111111111111111111111", "positions_angstrom": [[0.256, 1.438, 12.49], [4.584, 7.271, 10.325], [6.604, 6.543, 12.053], [3.596, 3.694, 6.609], [5.059, 10.08, 8.429], [7.715, 2.439, 12.188], [2.378, 7.298, 12.724], [0.604, 2.206, 11.095], [6.041, 10.159, 16.221], [3.444, 8.394, 10.372], [6.963, 6.134, 8.196], [6.933, 4.547, 8.487], [9.884, 9.707, 11.053], [4.485, 0.013, 5.218], [4.191, 3.692, 13.142], [4.47, 0.942, 7.733], [10.328, 5.71, 20.913], [0.477, 1.61, 7.876], [4.698, 9.013, 7.281], [1.615, 8.083, 7.068], [3.539, 6.12, 12.652], [10.474, 6.026, 9.319], [4.222, 6.594, 6.562], [4.424, 9.838, 19.423], [6.576, 10.07, 13.705], [10.227, 4.294, 7.218], [6.672, 10.283, 8.595], [6.145, 7.41, 10.845], [4.467, 4.556, 10.6], [5.058, 1.201, 6.215], [6.831, 1.122, 11.727], [3.952, 9.093, 5.817], [9.905, 0.068, 9.691], [4.401, 7.62, 5.281], [2.312, 8.982, 5.858], [0.42, 6.954, 6.995], [2.997, 8.621, 11.961], [8.428, 6.353, 7.494], [4.371, 3.256, 9.615], [5.656, 6.439, 7.304], [2.044, 7.812, 9.743], [4.059, 3.789, 8.156], [1.775, 3.085, 10.501], [3.194, 2.3, 10.255], [7.197, 3.222, 9.397], [4.502, 2.638, 5.765], [7.608, 0.792, 7.696], [0.862, 3.185, 7.693], [8.03, 2.126, 8.568], [7.016, 10.056, 12.115], [9.186, 1.863, 12.733], [0.686, 7.093, 10.312], [9.959, 5.845, 7.734], [2.048, 3.235, 6.593], [0.463, 10.363, 12.096], [10.395, 0.1, 8.13], [6.995, 7.103, 9.485], [1.39, 3.783, 9.12], [3.802, 5.15, 5.96], [4.056, 9.738, 9.683], [1.156, 1.867, 13.732], [8.996, 0.065, 7.267], [1.874, 7.371, 14.216], [3.659, 4.643, 11.991], [0.916, 9.347, 7.869], [6.265, 9.06, 15.004], [5.769, 2.503, 9.667], [6.175, 9.032, 11.235], [6.688, 1.162, 6.38], [1.146, 6.626, 11.817], [2.917, 7.122, 7.476], [7.886, 3.4, 10.871], [1.471, 0.936, 21.25], [2.098, 0.204, 18.76], [9.006, 7.624, 21.894], [6.868, 0.23, 25.782], [9.077, 4.969, 17.231], [10.39, 4.578, 18.725], [8.798, 6.006, 24.141], [1.426, 3.656, 21.188], [5.552, 4.614, 19.039], [10.062, 3.966, 23.4], [2.472, 7.01, 19.357], [1.68, 5.193, 19.786], [6.044, 9.627, 18.266], [7.344, 5.724, 16.65], [3.398, 0.976, 20.198], [5.501, 5.554, 21.063], [0.322, 2.318, 22.331], [5.396, 5.807, 24.651], [1.358, 8.667, 21.129], [5.775, 2.124, 22.742], [10.068, 8.399, 18.703], [3.709, 9.398, 24.609], [8.222, 0.824, 20.149], [10.493, 5.867, 22.894], [7.735, 7.585, 23.435], [4.014, 2.297, 21.681], [2.95, 2.964, 15.749], [2.377, 4.2, 18.245], [6.78, 4.808, 25.625], [10.148, 9.692, 16.223], [0.5, 7.507, 23.905], [5.628, 9.849, 24.591], [3.458, 8.272, 20.602], [5.42, 7.192, 19.997], [7.542, 2.673, 23.692], [6.234, 6.337, 22.806], [9.659, 3.688, 15.915], [3.772, 7.442, 22.326], [2.12, 2.47, 23.526], [9.497, 10.008, 21.099], [2.872, 0.541, 23.354], [6.194, 7.877, 24.761], [8.006, 6.11, 19.298], [8.538, 7.951, 19.891], [3.603, 4.985, 20.903], [6.514, 0.262, 22.974], [4.754, 4.093, 23.628], [10.051, 6.642, 16.45], [3.642, 6.538, 25.153], [3.002, 3.991, 22.588], [4.533, 5.612, 16.708], [0.576, 9.933, 19.743], [8.677, 9.264, 24.053], [10.021, 0.798, 23.496], [4.296, 2.215, 18.791], [9.033, 2.394, 25.731], [6.465, 1.911, 20.632], [1.969, 5.632, 23.119], [4.589, 1.284, 24.178], [3.976, 3.781, 17.156], [8.053, 3.486, 18.576], [8.31, 0.922, 24.612], [7.61, 8.246, 17.923], [10.342, 9.277, 22.844], [8.434, 4.049, 24.826], [9.263, 2.474, 21.006], [9.716, 0.73, 18.851], [7.135, 4.397, 21.262], [2.592, 7.665, 23.909], [1.587, 9.596, 23.657], [8.854, 4.376, 20.284], [6.003, 6.378, 17.964], [5.074, 8.051, 17.528], [8.562, 9.709, 11.96], [7.963, 1.587, 15.515], [7.052, 0.979, 18.35], [1.098, 4.584, 14.274], [3.82, 1.273, 13.791], [9.138, 8.281, 16.646], [6.084, 5.49, 14.178], [0.866, 2.058, 17.282], [3.699, 10.143, 21.745], [2.103, 4.197, 11.643], [7.776, 8.385, 15.286], [5.889, 2.935, 16.901], [5.046, 8.112, 14.717], [6.212, 2.745, 18.789], [7.23, 9.481, 20.052], [2.736, 8.01, 16.526], [10.072, 8.196, 10.611], [7.083, 3.052, 13.514]]}, "structure_after_r2SCAN": {"cell_angstrom": [10.5, 10.5, 31.0], "elements": "Si O O Si Si Si Si O O Si Si O Si O O O O O O Si O O Si O O O O Si O Si O Si O O O O O O Si O O O Si O Si O Si Si O Si O Si Si O O Si O O O O O O O Si O Si O O O O O O O O O O Hf O O O O O O Hf Hf O Hf Hf Hf Hf O Hf O O Hf Hf Hf O O O O O O Hf Hf O O O O O O O Hf O O Hf O O O O O Hf O Hf O O O O O O O Hf O Hf O Hf Hf O O O Hf O Hf Hf O O Ra O Ra Ra Ta Ra Ra O O O O O Ta O Ra O O", "tags": "1110011111001010100011011001101010001010101110000111001010011011011101011112112112111111121112112111212211211121221112212111221212211211211122111111111111111111111", "positions_angstrom": [[0.247, 1.4, 12.472], [4.558, 7.243, 10.28], [6.531, 6.382, 12.012], [3.596, 3.694, 6.609], [5.059, 10.08, 8.429], [7.68, 2.344, 12.213], [2.377, 7.301, 12.732], [0.605, 2.181, 11.084], [6.22, 10.029, 16.339], [3.439, 8.382, 10.372], [6.963, 6.134, 8.196], [6.933, 4.547, 8.487], [9.864, 9.672, 11.029], [4.485, 0.013, 5.218], [4.133, 3.728, 13.192], [4.47, 0.942, 7.733], [10.602, 5.463, 21.079], [0.477, 1.61, 7.876], [4.698, 9.013, 7.281], [1.615, 8.083, 7.068], [3.537, 6.137, 12.635], [10.482, 6.01, 9.313], [4.222, 6.594, 6.562], [4.615, 9.643, 19.546], [6.641, 9.961, 13.779], [10.227, 4.294, 7.218], [6.672, 10.283, 8.595], [6.106, 7.329, 10.854], [4.465, 4.526, 10.614], [5.058, 1.201, 6.215], [6.78, 1.02, 11.762], [3.952, 9.093, 5.817], [9.892, 0.06, 9.681], [4.401, 7.62, 5.281], [2.312, 8.982, 5.858], [0.42, 6.954, 6.995], [3.002, 8.62, 11.952], [8.428, 6.353, 7.494], [4.358, 3.246, 9.619], [5.656, 6.439, 7.304], [2.036, 7.827, 9.721], [4.059, 3.789, 8.156], [1.767, 3.084, 10.508], [3.182, 2.288, 10.252], [7.183, 3.212, 9.407], [4.502, 2.638, 5.765], [7.608, 0.792, 7.696], [0.862, 3.185, 7.693], [8.03, 2.126, 8.568], [7.006, 9.96, 12.171], [9.167, 1.786, 12.709], [0.693, 7.085, 10.307], [9.959, 5.845, 7.734], [2.048, 3.235, 6.593], [0.432, 10.324, 12.076], [10.395, 0.1, 8.13], [6.98, 7.095, 9.487], [1.39, 3.783, 9.12], [3.802, 5.15, 5.96], [4.071, 9.73, 9.689], [1.169, 1.824, 13.695], [8.996, 0.065, 7.267], [1.91, 7.386, 14.232], [3.654, 4.656, 12.006], [0.916, 9.347, 7.869], [6.372, 8.951, 15.101], [5.753, 2.483, 9.648], [6.132, 8.932, 11.322], [6.688, 1.162, 6.38], [1.143, 6.648, 11.815], [2.917, 7.122, 7.476], [7.842, 3.325, 10.9], [1.685, 0.722, 21.371], [2.292, 0.06, 18.843], [9.23, 7.405, 22.01], [7.126, -0.002, 25.923], [9.273, 4.859, 17.336], [10.618, 4.518, 18.81], [9.056, 5.775, 24.283], [1.688, 3.425, 21.347], [5.812, 4.423, 19.22], [10.32, 3.734, 23.541], [2.712, 6.723, 19.486], [1.906, 4.913, 19.891], [6.233, 9.47, 18.371], [7.501, 5.58, 16.764], [3.599, 0.774, 20.295], [5.751, 5.362, 21.19], [0.564, 2.099, 22.459], [5.654, 5.575, 24.792], [1.584, 8.481, 21.206], [6.023, 1.904, 22.878], [10.253, 8.295, 18.783], [3.966, 9.166, 24.751], [8.462, 0.656, 20.294], [10.756, 5.629, 23.045], [7.992, 7.353, 23.576], [4.254, 2.04, 21.835], [3.193, 2.703, 15.841], [2.567, 3.762, 18.455], [7.038, 4.576, 25.766], [10.096, 9.702, 16.32], [0.758, 7.276, 24.047], [5.886, 9.617, 24.732], [3.672, 8.05, 20.708], [5.62, 7.0, 20.13], [7.8, 2.441, 23.833], [6.462, 6.135, 22.952], [9.811, 3.597, 16.003], [3.986, 7.244, 22.446], [2.378, 2.238, 23.667], [9.705, 9.792, 21.233], [3.13, 0.31, 23.495], [6.452, 7.646, 24.903], [8.24, 5.97, 19.422], [8.759, 7.812, 20.003], [3.873, 4.743, 21.061], [6.771, 0.03, 23.115], [5.012, 3.862, 23.769], [10.201, 6.558, 16.516], [3.9, 6.306, 25.294], [3.26, 3.757, 22.728], [4.626, 5.38, 16.913], [0.784, 9.797, 19.848], [8.935, 9.032, 24.194], [10.279, 0.566, 23.638], [4.58, 1.981, 18.933], [9.291, 2.162, 25.872], [6.731, 1.772, 20.785], [2.227, 5.401, 23.26], [4.846, 1.052, 24.319], [4.144, 3.485, 17.3], [8.297, 3.345, 18.684], [8.568, 0.691, 24.753], [7.801, 8.109, 18.027], [10.601, 9.058, 22.967], [8.692, 3.818, 24.968], [9.498, 2.309, 21.166], [9.974, 0.637, 19.036], [7.436, 4.272, 21.423], [2.85, 7.434, 24.05], [1.845, 9.365, 23.799], [9.102, 4.21, 20.388], [6.144, 6.173, 18.078], [5.265, 7.882, 17.664], [8.538, 9.627, 11.923], [8.027, 1.5, 15.563], [7.31, 0.816, 18.48], [1.213, 4.514, 14.3], [3.957, 1.254, 13.61], [9.234, 8.171, 16.704], [6.14, 5.43, 14.281], [0.984, 1.706, 17.091], [3.897, 9.926, 21.857], [2.097, 4.204, 11.633], [7.859, 8.218, 15.345], [6.102, 2.786, 17.036], [5.133, 8.018, 14.848], [6.476, 2.564, 18.9], [7.436, 9.324, 20.153], [2.938, 7.68, 16.618], [10.056, 8.174, 10.552], [7.033, 2.939, 13.533]]}, "run_times": ["melt and quench of 2 cells with the learned potential PET-MAD, 64 runs (163 atoms): 2,093 to 5,482 s each on 4 vCPUs (AMD EPYC, Intel Xeon).", "r²SCAN relaxation, 128 runs (163 atoms): 359 to 2,235 s each on 16 vCPUs (AMD EPYC, Intel Xeon).", "HSE06 single point, 4 runs (163 atoms): 521 to 1,198 s each on 16 vCPUs (AMD EPYC, Intel Xeon)."]}